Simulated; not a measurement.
{"formula": "Cs2La2TeS3", "space_group": "P3m1", "property": "relaxed structure and formation energy", "method": {"name": "r²SCAN+rVV10", "program": "dft"}, "notes": ["A learned potential took the relaxation's first steps, and DFT finished it. No distortion of lower symmetry was looked for, except any that an order of spins or orbitals brings, so the crystal may be unstable against one.", "The values with spin–orbit coupling rest on a further run, with no atom moved. All the others leave it out.", "The hull is built from a list of measured and predicted phases of these elements, in the same method. Most of those were relaxed by a learned potential and then loosely by DFT, which in a few left the potential's cell as it was.", "A label such as Cs1 counts that element's sites, in the structure's order.", "Our list of phases has no other structure of this formula, so none was compared.", "The gap in r²SCAN+rVV10 is typically 20 to 30% too narrow, by our tests.", "With spin–orbit coupling a gap in r²SCAN+rVV10 is usually too narrow, so it needn't be nearer the real one than the gap without."], "values": {"formation_energy_eV_per_atom": -2.067, "energy_above_hull_meV_per_atom": 20, "cohesive_energy_eV_per_atom": 4.79, "band_gap_eV": 1.76, "gap_is_direct": false, "least_direct_gap_eV": 2.2, "density_g_per_cm3": 4.61, "volume_Å3_per_atom": 34.53, "magnetic_order": "none", "formation_energy_with_spin_orbit_eV_per_atom": -2.066, "band_gap_with_spin_orbit_eV": 1.54, "least_direct_gap_with_spin_orbit_eV": 2.13, "dimensions_of_bonding": 3, "is_polar": true, "nearest_neighbours_Å": {"La–S": 2.92, "La–Te": 3.2, "Cs–S": 3.53}, "neighbours": {"Cs1": "6 S (3 at 3.53 and 3 at 3.56 Å) [CsS₆ trigonal prism]", "Cs2": "3 S at 3.55 Å and 3 Te at 3.73 Å [CsS₃Te₃ trigonal prism]", "La1": "6 S (3 at 2.93 and 3 at 2.94 Å) [LaS₆ octahedron, angles 83 to 97°]", "La2": "3 S at 2.92 Å and 3 Te at 3.20 Å [LaS₃Te₃ octahedron, angles 87 to 98°]", "Te": "3 La at 3.20 Å and 3 Cs at 3.73 Å", "S1, S2 and S3": "3 La at 2.92 to 2.94 Å and 3 Cs at 3.53 to 3.56 Å"}, "lowest_mixture_of_other_formulas": [{"formula": "CsLaS2", "space_group": "P6_3/mmc", "share_of_atoms": 0.75, "formation_energy_eV_per_atom": -2.196, "structure_is_by_analogy": true}, {"formula": "CsLaTe2", "space_group": "R-3m", "share_of_atoms": 0.25, "formation_energy_eV_per_atom": -1.759, "structure_is_by_analogy": true}], "energy_above_that_mixture_meV_per_atom": 20}, "structure": {"cell": {"a": 4.394, "c": 16.518}, "sites": [["Cs", "1a", 0, 0, 0], ["Cs", "1b", "1/3", "2/3", 0.4783], ["La", "1c", "2/3", "1/3", 0.2386], ["La", "1c", "2/3", "1/3", 0.7612], ["Te", "1a", 0, 0, 0.6435], ["S", "1a", 0, 0, 0.3277], ["S", "1b", "1/3", "2/3", 0.1484], ["S", "1b", "1/3", "2/3", 0.8489]], "relaxed_in": "r²SCAN+rVV10", "before_relaxation": {"source": "a calculated one from the Open Quantum Materials Database", "space_group": "P3m1", "cell": {"a": 4.42, "c": 16.571}, "sites": [["Cs", "1a", 0, 0, 0], ["Cs", "1b", "1/3", "2/3", 0.4775], ["La", "1c", "2/3", "1/3", 0.2389], ["La", "1c", "2/3", "1/3", 0.76], ["Te", "1a", 0, 0, 0.6428], ["S", "1a", 0, 0, 0.3265], ["S", "1b", "1/3", "2/3", 0.1496], ["S", "1b", "1/3", "2/3", 0.8464]]}}, "notes_on_the_results": {"notes": ["Through its 6 S, La1 shares edges with 6 La. Through its 3 Te and 3 S, La2 shares edges with 6 La. That count leaves out Cs.", "The formation energy is relative to bcc Cs, double hcp La, trigonal Te and orthorhombic S₈.", "No moments survive from a start with parallel spins.", "The band gap is indirect, from Γ to M. The least direct gap lies at M."], "on_the_method": {"known_error": "On compounds with a large volume per atom in our tests, it missed measured formation enthalpies by 0.06 eV per atom and volumes by 1.7% on average. Its competing phases and elements may have used any of our builds. Put on one zero, their energies agreed within 0.13 meV per atom in nine of ten, but about one magnetic run in fifty ended in another state."}}, "run_times": {"relaxation_and_ground_state": ["The learned potential PET-MAD, first guess at the structure, which DFT may not use (8 atoms): 8 s on 4 vCPUs (AMD EPYC).", "r²SCAN+rVV10 single point, 3 runs (8 atoms): from 13 s (36 k-points) to 24 s (225 k-points) on 4 vCPUs (Intel Xeon), summing to 58 s.", "r²SCAN+rVV10 relaxation (8 atoms, 36 k-points, 5 steps): 21 s on 4 vCPUs (Intel Xeon).", "r²SCAN+rVV10 single point with band energies, 2 runs (8 atoms, 36 k-points): 23 s (bands at 27 k-points) and 26 s (bands at 50 k-points) on 4 vCPUs (Intel Xeon).", "r²SCAN+rVV10+SOC single point with band energies, 2 runs (8 atoms, 36 k-points): 10 s (bands at 9 k-points) and 21 s (with a search for the band edges over many further k-points) on 16 vCPUs (Intel Xeon).", "Together these used 17 vCPU-minutes."]}}